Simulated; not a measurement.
{"material": "amorphous SiO₂/largely crystalline HfO₂ with an oxide layer of Pr", "family": "dipole layers between amorphous silica and largely crystalline hafnia", "design": {"dopant": "Pr", "codopant": null, "share": 50}, "added_cations_1e14_per_cm2": {"Pr": 7.26}, "method": "Learned potentials made this structure. NEP89 quenched the two films, and PET-MAD relaxed them, and then, with every mass set to 25 u, melted the middle of the stack at 5000 K, held it at 3200 K for 4.5 ps, cooled it to 1400 K in 9 ps and then to 100 K, and relaxed it. r²SCAN in our DFT code at 500 eV (PAW, Γ point, dipole correction) then relaxed it for up to 12 steps, towards 0.12 eV/Å. Atoms tagged 0 stayed where the potentials put them, and those tagged 2 moved as one body. The undoped stacks' and crystalline oxides' values were calculated beforehand in our DFT code, with the same PAW files. A threshold shift is the vacuum step of a blank, which is the same stack with a layer of HfO₂, less this stack's. The learned potential is poor for open 4f shells, so it melted La in place of Pr, and only the DFT relaxation tells the two apart. There Pr is trivalent, with its 4f electrons held in the core, so their levels are left out of the gap.", "check_against_measurements": "This method missed its check: for six elements, differences between mean shifts were 0.32 V off, where 0.25 was allowed and predicting no change gives 0.44. That supports a large change's direction, and not its size. The other quantities are unchecked. No measured shift was compared for Pr.", "limits": "There is no silicon channel, gate metal or fixed charge, and the layer was put at the interface by hand. The potentials have no explicit long-range electrostatics. PET-MAD's energies favour large dipoles more than r²SCAN's do, so it probably exaggerates differences between layers. The slab's free faces can set its gap. The melt's height is fixed by an assumed volume for each oxide, which the added thickness mostly repeats.", "note": "This is one small glass. Its step scatters from glass to glass by 0.6 to 1.2 V, depending on the layer, so only the mean of many is a prediction. A state's shares are as our DFT code divides it among the atoms, and another division would give other shares.", "caution": "Some of these results are doubtful; see the notes after them.", "zero_of_the_shifts": "The blank only adds HfO₂ to HfO₂, which should shift nothing, yet its vacuum step lies 0.26 ± 0.05 V from that of the stack with no layer, for an unknown cause. So the zero of these shifts is unsure by about that much, and those from the blank were mostly more negative than the measured ones.", "threshold_shift_of_all_cells_V": {"mean": -0.682, "standard_error": 0.071, "cells": 128, "mean_from_the_stack_with_no_layer": -0.417}, "r2SCAN": {"vacuum_step_hafnia_less_silica_eV": -0.477, "slab_gap_eV": 3.94, "highest_filled_state_shares": {"O": 0.95, "Si": 0.0, "Hf": 0.05, "Pr": 0.0}, "lowest_empty_state_shares": {"O": 0.46, "Si": 0.0, "Hf": 0.27, "Pr": 0.27}, "threshold_shift_V": -1.024, "largest_force_left_eV_per_angstrom": 0.088, "dopants": {"Pr": {"effective_coordination_number": 5.41, "oxygen_bond_angstrom": 2.421, "share_of_its_oxygens_on_Si": 0.38, "share_of_its_oxygens_on_Hf": 0.68}}, "Si_O_Si_bridges": 42, "oxygens_on_one_Si": 12, "O_O_bonds": 0}, "structure_from_the_learned_potentials": {"cell_angstrom": [10.5, 10.5, 30.0], "elements": "O Si O O O O Si O O O Si O O O Si O O Si O Si O Si O O O Si O Si Si O Si Si O O O O Si O O O O O Si O O O O O Si Si Si Si O O O O O O O O Si O O Si Si Si O O Si O Si O O Hf O Hf Hf Hf Hf O Hf O Hf Hf O O Hf O Hf O Hf O Hf O O Hf O O O Hf O Hf O O O O O O O O O O Hf O O O O O O O O O O O Hf Hf Hf O Hf O O Hf O O O O Hf O Hf O Hf O O O O Pr O Pr O O O O O Pr Pr Pr Pr O Pr O O Pr O O", "tags": "01010000100110100100010101110100001000111101111011010101101111101001001111221122122112121211222211111221222112212122211112221221111212111222212111111111111111111111", "positions_angstrom": [[2.121, 7.28, 5.462], [6.876, 8.514, 10.084], [10.264, 1.556, 8.197], [8.715, 0.103, 15.225], [2.691, 8.242, 7.951], [8.355, 8.876, 7.016], [4.831, 10.38, 6.346], [0.05, 10.174, 6.236], [7.263, 8.478, 14.158], [6.27, 8.581, 8.584], [0.687, 0.964, 6.973], [3.648, 8.66, 10.981], [1.429, 2.386, 10.106], [10.127, 7.461, 5.833], [2.746, 7.32, 11.179], [0.096, 8.623, 8.249], [5.405, 4.219, 6.612], [5.26, 5.93, 10.372], [1.073, 3.748, 7.802], [0.381, 2.865, 8.956], [3.674, 9.359, 5.767], [9.534, 4.164, 11.319], [3.021, 3.514, 5.939], [2.586, 10.081, 12.78], [0.8, 4.905, 5.478], [5.233, 4.705, 14.455], [3.702, 6.089, 10.797], [6.86, 7.068, 14.916], [0.868, 6.426, 6.046], [6.094, 7.246, 10.784], [1.425, 3.586, 6.226], [3.498, 0.993, 8.568], [4.831, 1.484, 5.872], [4.603, 10.494, 7.938], [6.382, 9.991, 10.556], [6.742, 6.724, 6.855], [9.913, 8.779, 6.787], [4.023, 2.496, 8.17], [3.408, 0.627, 10.185], [0.35, 9.11, 13.828], [7.585, 0.151, 12.796], [0.166, 3.346, 12.189], [6.857, 8.356, 7.098], [6.405, 7.489, 16.43], [9.751, 5.707, 11.525], [9.713, 3.663, 9.768], [5.846, 4.64, 11.108], [1.055, 6.288, 7.664], [7.471, 10.109, 14.352], [6.558, 3.504, 11.949], [1.317, 7.613, 8.554], [3.617, 10.187, 11.507], [0.813, 2.128, 5.824], [8.422, 8.358, 10.416], [2.126, 0.716, 7.716], [8.068, 6.0, 14.835], [1.391, 0.793, 14.782], [6.137, 9.443, 6.102], [6.331, 2.03, 11.335], [1.436, 7.426, 10.15], [1.243, 2.182, 11.708], [0.467, 0.773, 12.128], [2.491, 2.392, 12.665], [5.452, 5.758, 7.225], [6.375, 0.489, 11.787], [3.242, 7.932, 6.434], [4.287, 6.706, 6.618], [4.886, 0.187, 12.432], [4.372, 2.923, 6.627], [5.309, 5.519, 8.832], [1.108, 10.463, 13.413], [8.144, 3.704, 11.996], [0.96, 7.674, 19.703], [7.931, 7.696, 17.973], [2.587, 3.491, 22.517], [4.338, 4.905, 23.003], [2.587, 3.578, 20.401], [9.735, 8.749, 20.415], [4.337, 10.152, 23.016], [6.092, 6.017, 22.722], [4.158, 3.961, 17.133], [9.586, 3.487, 22.521], [0.837, 4.902, 23.003], [1.932, 6.406, 18.395], [5.903, 3.603, 13.434], [2.587, 0.765, 22.72], [4.396, 8.098, 17.422], [4.336, 8.778, 24.488], [2.558, 9.098, 20.15], [7.833, 3.53, 24.476], [9.547, 5.624, 16.184], [7.634, 4.834, 20.828], [9.588, 2.236, 24.105], [2.586, 8.739, 22.533], [4.334, 3.533, 24.474], [0.838, 10.151, 23.016], [2.116, 3.154, 16.606], [1.523, 2.301, 19.412], [3.308, 9.739, 18.364], [8.577, 1.056, 19.268], [3.552, 7.382, 19.394], [7.839, 4.903, 23.006], [0.837, 6.337, 24.534], [0.692, 5.721, 15.015], [4.338, 1.094, 24.533], [6.084, 3.493, 22.519], [6.085, 8.74, 22.533], [8.534, 7.172, 19.962], [4.462, 5.008, 20.944], [0.838, 1.093, 24.535], [0.84, 3.531, 24.474], [5.841, 4.223, 15.865], [2.588, 7.484, 24.112], [0.29, 5.179, 18.016], [7.843, 6.337, 24.536], [9.587, 0.76, 22.725], [6.089, 0.765, 22.722], [10.068, 1.189, 17.658], [3.803, 6.213, 16.96], [4.321, 9.732, 20.878], [0.851, 10.01, 20.831], [9.589, 6.015, 22.718], [9.586, 8.736, 22.531], [4.337, 6.338, 24.532], [5.983, 3.613, 20.371], [7.836, 10.15, 23.018], [6.088, 2.241, 24.103], [9.26, 3.142, 19.143], [0.494, 2.932, 17.847], [5.63, 3.957, 18.462], [3.984, 8.954, 15.664], [2.588, 2.241, 24.102], [1.737, 7.744, 16.937], [2.586, 6.017, 22.718], [6.977, 1.908, 20.155], [2.896, 4.604, 18.709], [9.367, 5.052, 19.761], [7.838, 1.092, 24.538], [9.589, 7.483, 24.112], [0.838, 8.778, 24.488], [6.089, 7.486, 24.114], [6.045, 8.442, 18.671], [7.833, 8.777, 24.49], [7.256, 0.859, 17.84], [1.998, 7.155, 12.562], [5.595, 7.309, 20.65], [6.24, 0.476, 14.964], [1.339, 3.511, 14.498], [8.259, 10.149, 20.792], [9.674, 3.558, 16.057], [4.242, 2.402, 20.331], [5.575, 6.302, 14.163], [4.594, 1.948, 16.835], [0.036, 9.69, 16.45], [3.948, 0.667, 14.998], [7.457, 2.283, 16.151], [2.62, 7.031, 14.816], [3.618, 4.603, 14.627], [5.122, 0.727, 19.015], [8.304, 5.697, 17.938], [9.3, 7.694, 16.516], [9.946, 7.808, 11.951], [0.757, 4.831, 20.742], [9.162, 9.373, 18.55]]}, "structure_after_r2SCAN": {"cell_angstrom": [10.5, 10.5, 30.0], "elements": "O Si O O O O Si O O O Si O O O Si O O Si O Si O Si O O O Si O Si Si O Si Si O O O O Si O O O O O Si O O O O O Si Si Si Si O O O O O O O O Si O O Si Si Si O O Si O Si O O Hf O Hf Hf Hf Hf O Hf O Hf Hf O O Hf O Hf O Hf O Hf O O Hf O O O Hf O Hf O O O O O O O O O O Hf O O O O O O O O O O O Hf Hf Hf O Hf O O Hf O O O O Hf O Hf O Hf O O O O Pr O Pr O O O O O Pr Pr Pr Pr O Pr O O Pr O O", "tags": "01010000100110100100010101110100001000111101111011010101101111101001001111221122122112121211222211111221222112212122211112221221111212111222212111111111111111111111", "positions_angstrom": [[2.121, 7.28, 5.462], [6.852, 8.642, 10.099], [10.264, 1.556, 8.197], [8.655, 0.441, 15.114], [2.691, 8.242, 7.951], [8.355, 8.876, 7.016], [4.831, 10.38, 6.346], [0.05, 10.174, 6.236], [7.161, 8.829, 14.071], [6.27, 8.581, 8.584], [0.687, 0.964, 6.973], [3.542, 8.68, 10.992], [1.446, 2.475, 10.125], [10.127, 7.461, 5.833], [2.694, 7.306, 11.178], [0.096, 8.623, 8.249], [5.405, 4.219, 6.612], [5.274, 6.031, 10.358], [1.073, 3.748, 7.802], [0.381, 2.865, 8.956], [3.674, 9.359, 5.767], [9.436, 4.181, 11.274], [3.021, 3.514, 5.939], [2.487, 10.2, 12.734], [0.8, 4.905, 5.478], [5.174, 5.062, 14.378], [3.706, 6.114, 10.8], [6.777, 7.415, 14.813], [0.868, 6.426, 6.046], [6.019, 7.396, 10.772], [1.425, 3.586, 6.226], [3.498, 0.993, 8.568], [4.831, 1.484, 5.872], [4.603, 10.494, 7.938], [6.327, 10.15, 10.46], [6.742, 6.724, 6.855], [9.913, 8.779, 6.787], [4.023, 2.496, 8.17], [3.371, 0.646, 10.17], [0.262, 9.254, 13.763], [7.537, 0.421, 12.666], [0.197, 3.578, 12.151], [6.857, 8.356, 7.098], [6.323, 7.82, 16.33], [9.426, 5.742, 11.416], [9.677, 3.641, 9.744], [6.001, 4.83, 11.108], [1.055, 6.288, 7.664], [7.413, 10.455, 14.242], [6.516, 3.613, 11.964], [1.317, 7.613, 8.554], [3.546, 10.206, 11.49], [0.813, 2.128, 5.824], [8.384, 8.516, 10.497], [2.126, 0.716, 7.716], [8.003, 6.363, 14.693], [1.324, 0.932, 14.755], [6.137, 9.443, 6.102], [6.038, 2.195, 11.356], [1.398, 7.391, 10.138], [1.248, 2.363, 11.739], [0.409, 0.994, 12.14], [2.475, 2.563, 12.736], [5.452, 5.758, 7.225], [6.269, 0.636, 11.706], [3.242, 7.932, 6.434], [4.287, 6.706, 6.618], [4.828, 0.19, 12.395], [4.372, 2.923, 6.627], [5.309, 5.519, 8.832], [1.015, 10.617, 13.383], [8.124, 3.544, 11.988], [0.935, 8.165, 19.574], [7.878, 8.056, 17.908], [2.559, 3.994, 22.4], [4.31, 5.408, 22.886], [2.563, 4.06, 20.296], [9.713, 9.198, 20.308], [4.309, 10.656, 22.899], [6.064, 6.52, 22.605], [4.025, 4.341, 16.98], [9.558, 3.99, 22.404], [0.809, 5.406, 22.886], [1.847, 6.844, 18.29], [5.88, 3.876, 13.453], [2.559, 1.268, 22.603], [4.387, 8.505, 17.313], [4.308, 9.282, 24.371], [2.52, 9.594, 19.99], [7.805, 4.033, 24.358], [9.456, 5.973, 16.093], [7.582, 5.281, 20.702], [9.56, 2.74, 23.988], [2.558, 9.242, 22.416], [4.306, 4.036, 24.356], [0.81, 10.654, 22.899], [2.033, 3.532, 16.531], [1.522, 2.756, 19.319], [3.291, 10.198, 18.206], [8.478, 1.474, 19.164], [3.49, 7.852, 19.246], [7.811, 5.406, 22.889], [0.809, 6.84, 24.416], [0.592, 6.054, 14.917], [4.31, 1.597, 24.416], [6.056, 3.996, 22.402], [6.057, 9.244, 22.416], [8.592, 7.563, 19.858], [4.449, 5.516, 20.805], [0.81, 1.596, 24.418], [0.812, 4.035, 24.356], [5.782, 4.696, 15.822], [2.56, 7.987, 23.995], [0.222, 5.586, 17.908], [7.815, 6.84, 24.419], [9.559, 1.263, 22.608], [6.061, 1.268, 22.605], [10.054, 1.531, 17.631], [3.691, 6.651, 16.825], [4.293, 10.195, 20.731], [0.816, 10.481, 20.706], [9.561, 6.518, 22.601], [9.557, 9.24, 22.414], [4.309, 6.841, 24.415], [5.946, 4.057, 20.271], [7.808, 10.654, 22.901], [6.06, 2.744, 23.986], [9.228, 3.533, 19.086], [0.402, 3.292, 17.787], [5.489, 4.054, 18.315], [3.905, 9.299, 15.539], [2.56, 2.745, 23.985], [1.555, 8.136, 16.81], [2.558, 6.52, 22.6], [6.913, 2.344, 20.076], [2.87, 5.054, 18.578], [9.328, 5.473, 19.665], [7.81, 1.595, 24.421], [9.561, 7.986, 23.995], [0.81, 9.282, 24.371], [6.061, 7.989, 23.997], [6.025, 8.818, 18.574], [7.805, 9.28, 24.372], [7.135, 1.29, 17.744], [1.899, 7.147, 12.534], [5.453, 7.858, 20.585], [6.179, 0.861, 14.796], [1.238, 3.883, 14.452], [8.236, 10.601, 20.692], [9.564, 3.902, 15.957], [4.188, 2.864, 20.34], [5.498, 6.646, 14.032], [4.508, 2.339, 16.552], [-0.084, 10.028, 16.386], [3.845, 0.974, 14.779], [7.212, 2.68, 16.006], [2.544, 7.4, 14.785], [3.555, 4.937, 14.568], [5.001, 1.314, 18.833], [8.216, 6.042, 17.861], [9.186, 8.031, 16.415], [9.876, 7.785, 12.024], [0.75, 5.323, 20.613], [9.052, 9.754, 18.443]]}, "notes_on_the_results": {"known_limit": "Where our DFT code holds a lanthanide's 4f shell in the core, it uses pslibrary's PAW files with an added f projector. That projector was set by agreement with VASP, so a repeat in VASP isn't wholly independent. "}, "run_times": ["melt and quench of 2 cells with the learned potential PET-MAD, 64 runs (164 atoms): 1,977 to 4,476 s each on 4 vCPUs (AMD EPYC, Intel Xeon).", "r²SCAN relaxation in our DFT code, 128 runs (164 atoms): 141 to 1,120 s each on 16 vCPUs (AMD EPYC, Intel Xeon).", "HSE06 single point in our DFT code, 4 runs (164 atoms): 504 to 854 s each on 16 vCPUs (AMD EPYC, Intel Xeon)."]}